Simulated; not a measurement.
{"formula": "Rb3Ba2PaO6", "space_group": "C2/m", "property": "orbital make-up of the electronic states", "method": {"name": "r²SCAN, with Löwdin's projections of the states", "program": "our DFT code", "known_error": "In our tests on 61 crystals, our DFT code and VASP agreed within 0.05 eV on a centre and 1 point on a share nine times in ten, but another choice of orbitals often changes a share by 10 to 60% of itself, and typically moves a centre by 0.1 eV, or by 0.3 for an early metal's d and 0.7 for a metal's p."}, "notes": ["Our DFT code projects the states on free atoms' orbitals, made orthogonal by Löwdin's method, and our own script averages over energy, so counts and shares are approximate.", "A shell's centre is the mean energy of the middle 80% of its filled states, over all its element's atoms, and its marks are the means around their 10% and 90% points. Its count includes its share of the bonds, so a formally empty shell has one too.", "What a shell has below the lowest energy that is counted, as in the 2s bands of N, O and F, is left out, so its count can be short.", "Energies are from the valence-band top, and states are counted down to −12 eV, or −17 for Rb 4p and Ba 5p. A shell may have gaps between its marks, so its centre is a mean and needn't be a level. Weight in a distant band can pull a mark far out, and the centre too.", "In reality the 5f states of Pa are much changed by spin–orbit coupling and by correlation, which are left out, so their figures are only a rough guide.", "The shares of the highest filled and the lowest empty state are means over any states that are degenerate with them. Those within 0.3 eV can differ, since a flatter band nearby can outweigh that state.", "The rest of the states lies in shells that aren't named, such as most elements' outer s, or in no orbital, as between the atoms. At the lowest empty state it is so large that the named shells are a poor description. Most metals' empty p shells aren't projected on, so their neighbours' counts and shares take in part of that weight.", "The empty d shell of Ba is projected on for the shares, and not for the counts.", "The d shells of Ba and Pa are wide enough to take in part of the neighbours' states, so their weight in the filled states can be too high.", "These states are calculated without spin–orbit coupling, which would split Ba 5p and Rb 4p.", "The remaining notes are on the crystal's structure and ground state.", "Few compounds of Pa have been made, so a missing competing phase is likelier than usual.", "Where empty 5f levels set the gap, that in r²SCAN can be far narrower than a hybrid functional's, and we haven't tested it against measurement.", "With spin–orbit coupling a gap in r²SCAN is usually too narrow, so it needn't be nearer the real one than the gap without."], "values": {"filled_shells": {"Rb 4p": {"electrons_per_atom": 6.0, "centre_eV": -10.28, "lower_mark_eV": -10.8, "upper_mark_eV": -10.0}, "Ba 5p": {"electrons_per_atom": 5.9, "centre_eV": -10.77, "lower_mark_eV": -11.2, "upper_mark_eV": -9.7}, "Pa 6d": {"electrons_per_atom": 1.8, "centre_eV": -2.04, "lower_mark_eV": -4.3, "upper_mark_eV": -1.5}, "Pa 5f": {"electrons_per_atom": 1.5, "centre_eV": -0.99, "lower_mark_eV": -1.5, "upper_mark_eV": -0.3}, "O 2p": {"electrons_per_atom": 5.1, "centre_eV": -1.16, "lower_mark_eV": -2.2, "upper_mark_eV": -0.3}}, "shares_within_0.3_eV_of_the_valence_band_top_percent": {"O 2p": 85, "Pa 5f": 3, "Ba 5d": 2, "the rest": 9}, "shares_within_0.3_eV_of_the_conduction_band_bottom_percent": {"Pa 5f": 71, "Ba 5d": 14, "O 2p": 1, "the rest": 13}, "shares_of_the_highest_filled_state_percent": {"O 2p": 87, "Ba 5d": 1, "Pa 5f": 1, "the rest": 10}, "shares_of_the_lowest_empty_state_percent": {"Ba 5d": 14, "O 2p": 8, "Pa 6d": 1, "the rest": 77}}, "structure": {"cell": {"a": 6.651, "b": 11.513, "c": 6.859, "beta": 108.94}, "sites": [["Rb", "2a", 0, 0, 0], ["Rb", "4g", 0, 0.3352, 0], ["Ba", "4h", 0, 0.1668, 0.5], ["Pa", "2d", 0, 0.5, 0.5], ["O", "4i", 0.2839, 0, 0.6871], ["O", "8j", 0.2018, 0.3608, 0.6875]], "relaxed_in": "r²SCAN", "starting_structure": "a calculated one from the Alexandria database"}, "ground_state": {"method": "r²SCAN", "program": "our DFT code", "energy_above_hull_meV_per_atom": 0, "magnetic_order": "none"}, "notes_on_the_results": {"notes": ["The highest energy at which Rb 4p holds most of the states is −9.91 eV, and the next band begins 7.45 eV above that. The highest energy at which Ba 5p holds most of the states is −10.46 eV, with no empty range between that and the next filled states."]}, "run_times": {"this_property": ["Our DFT code, r²SCAN single point with density of states, 2 runs (12 atoms, 100 k-points, 900-point k-mesh for the density of states): 40 to 44 s each on 16 vCPUs (Intel Xeon).", "Of these, the runs added for the analysis of the shells (methods run: r²SCAN) used 11 vCPU-minutes.", "Of these, the runs added for the analysis of the band edges (methods run: r²SCAN) used 12 vCPU-minutes.", "A calculation may also rest on runs that weren't added for it."]}}